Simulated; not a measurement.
{"formula": "RuAl", "space_group": "Pm-3m", "property": "the elastic constants, and the bulk, shear and Young's moduli", "method": {"name": "small strains, starting from the crystal as relaxed in BLYP", "program": "our DFT code", "run_in": "BLYP", "as_run": ["Our DFT code strained the relaxed crystal, in BLYP."], "in_general": "The cell is strained slightly along each independent direction, its atoms are relaxed, and the elastic constants are read from the stresses, in the ground state's own method and magnetic order. The moduli are Hill's means for a dense polycrystal at 0 K. They say how a perfect crystal gives at first, and nothing of when it yields or breaks. Our DFT code, VASP or ABINIT gives the forces and stresses, and our own scripts fit the constants to them. Outside our DFT code they also relax the atoms, and they correct VASP's stress for its cutoff."}, "notes": ["Our DFT code strained the relaxed crystal, in BLYP."], "values": {"bulk_modulus_in_GPa": 184, "shear_modulus_in_GPa": 89, "Young's_modulus_in_GPa": 230}, "structure": {"cell": {"a": 3.037}, "sites": [["Ru", "1a", 0, 0, 0], ["Al", "1b", 0.5, 0.5, 0.5]], "relaxed_in": "BLYP", "starting_structure": "a measured one from the Crystallography Open Database"}, "notes_on_the_results": {"notes": ["Elastic constants in GPa (atoms relaxed under strains of about 2%): C₁₁ = 286, C₁₂ = 133, C₄₄ = 98.0.", "A polycrystal, by Hill's mean: bulk modulus 184 GPa, shear modulus 88.8 GPa, Young's modulus 230 GPa, Poisson's ratio 0.29."]}, "run_times": {"this_calculation": ["Our DFT code, BLYP relaxation in a fixed cell for the elastic constants, 2 runs (2 atoms, 27×27×27 k-mesh, 1 step): 4 to 8 s each on 16 vCPUs (AMD EPYC)."]}}